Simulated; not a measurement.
{"formula": "Ba2AgF8", "space_group": "Immm", "property": "dielectric response", "method": {"name": "r²SCAN finite displacements for the vibrations and the Born charges, by forces and Berry phases, and HSE06 perturbation theory for the electronic permittivity, at 0 K, in its magnetic order and averaged over that order's domains", "program": "dft", "known_error": "In our tests of this method on magnetic insulators in which HSE06 gave a value, most of them with a U, the electronic permittivity was typically 5% from the measured one (12 crystals, whose mean errors reached 10%), and the static one typically 7% (15, many measured at room temperature, whose mean errors reached 21%)."}, "notes": ["Perturbation theory here doesn't take r²SCAN with spin, so the electronic permittivity is HSE06's, on the same structure.", "The indices and the reflectance, at normal incidence, hold well below the gap and above the vibrations, and the polarisability is by Clausius and Mossotti's relation. A single permittivity is a mean over directions, and the single index and the reflectance follow from the mean electronic permittivity. The principal indices are listed lowest first, and the birefringence is their spread.", "Tensors have x along a and y in the plane of a and b, and a Born tensor is that of the atom at its site's listed position, with a row for each direction of the field. An element's sites are numbered in the structure's order.", "The listed frequencies are harmonic, at Γ and transverse, with each degenerate set given once. Stability away from Γ wasn't calculated.", "The remaining notes are on the crystal's structure and ground state.", "Where the moments lie on non-metals, the gap in r²SCAN can be far narrower than a hybrid functional's.", "r²SCAN can choose the wrong magnetic order, or give one to a crystal that really has none."], "caution": "Some of these results are doubtful; see the notes after them.", "structure": {"cell": {"a": 4.692, "b": 5.313, "c": 13.539}, "sites": [["Ag", "2a", 0, 0, 0], ["Ba", "4i", 0, 0, 0.3189], ["F", "4h", 0, 0.1891, 0.5], ["F", "4j", 0.5, 0, 0.2204], ["F", "8l", 0, 0.2412, 0.1072]], "relaxed_in": "r²SCAN", "starting_structure": "a calculated one from the Alexandria database"}, "values": {"static_permittivity": 7.85, "electronic_permittivity": 2.87, "ionic_permittivity": 4.98, "refractive_index": 1.69, "principal_refractive_indices": [1.517, 1.717, 1.835], "birefringence": 0.318, "reflectance_below_the_gap": 0.066, "electronic_polarisability_Å3_per_formula_unit": 15.5, "static_permittivity_tensor": [[8.03, 0, 0], [0, 7.78, 0], [0, 0, 7.76]], "electronic_permittivity_tensor": [[2.3, 0, 0], [0, 3.37, 0], [0, 0, 2.95]], "born_charges_e": [{"site": "Ag", "mean": 2.25, "tensor": [[1.07, 0, 0], [0, 2.83, 0], [0, 0, 2.85]]}, {"site": "Ba", "mean": 2.72, "tensor": [[2.7, 0, 0], [0, 2.51, 0], [0, 0, 2.94]]}, {"site": "F1", "mean": -0.57, "tensor": [[-0.42, 0, 0], [0, -0.42, 0], [0, 0, -0.87]]}, {"site": "F2", "mean": -1.47, "tensor": [[-1.37, 0, 0], [0, -1.67, 0], [0, 0, -1.38]]}, {"site": "F3", "mean": -0.9, "tensor": [[-0.72, 0, 0], [0, -0.92, -0.51], [0, -0.47, -1.06]]}], "infrared_active_frequencies_cm-1": [55, 80, 100, 107, 144, 200, 200, 213, 220, 268, 283, 300, 556, 580], "permittivity_that_each_adds": [0.0, 0.84, 0.45, 0.69, 0.35, 0.69, 0.87, 0.73, 0.06, 0.1, 0.04, 0.0, 0.09, 0.08], "other_optical_frequencies_cm-1": [78, 78, 94, 107, 126, 174, 199, 207, 217, 221, 234, 261, 264, 350, 454, 503], "highest_polar_longitudinal_frequency_cm-1": 606}, "ground_state": {"method": "r²SCAN", "program": "dft", "energy_above_hull_meV_per_atom": 40, "magnetic_order": "antiferromagnetic"}, "notes_on_the_results": {"notes": ["Of the 4.98 that the ions add to the mean permittivity, 0.87 comes from the vibration at 200 cm⁻¹ (kinetic energy 92% F), 0.84 from that at 80 cm⁻¹ (40% Ba, 39% Ag and 21% F) and 0.73 from that at 213 cm⁻¹ (89% F). The polar vibrations' mean frequency, weighted by what each adds and taken over inverse squares, is 126 cm⁻¹.", "The lowest optical vibration's kinetic energy is 71% F and 24% Ag, and the highest one's 74% F and 26% Ag.", "Where the gap without exact exchange is narrow or closed, as it is here, HSE06's electronic permittivity can be far off.", "The structure's symmetry forbids piezoelectricity.", "For comparison, the crystal was relaxed again and calculated wholly in PBEsol. Its volume there is 1.4% smaller. Its gap on the k-mesh is then 0.65 eV. That gives a mean electronic permittivity of 4.24 and a static one of 9.69, with the lowest vibration at 39 cm⁻¹. That relaxation, and any run in PBEsol with phonons or Berry phases, count in this record's times, but not in its values.", "The remaining notes are on the crystal's structure and ground state.", "Started from a learned potential's guess instead, DFT relaxes the crystal into another form, with space group C2/m and 15.28 Å³ per atom, which is 29 meV per atom lower, and which the energy above the hull doesn't count."]}, "run_times": {"this_property": ["r²SCAN finite-difference Γ-point phonons with their ground state (22 atoms, 72 k-points, spin-polarised): 8.0 min on 16 vCPUs (AMD EPYC).", "r²SCAN single point with Berry-phase polarisation, 20 runs (22 atoms, 196 k-points, spin-polarised): 27 to 65 s each on 16 vCPUs (AMD EPYC), summing to 17 min.", "HSE06 single point (22 atoms, 30 k-points, spin-polarised): 82 s on 16 vCPUs (AMD EPYC).", "HSE06 DFPT permittivity and Born charges with their ground state (22 atoms, 30 k-points, further k-points of its own for the field's response, spin-polarised): 7.9 min on 32 vCPUs (AMD EPYC).", "PBEsol single point (22 atoms, 30 k-points, spin-polarised): 19 s on 4 vCPUs (AMD EPYC).", "PBEsol single point, 2 runs (22 atoms, spin-polarised): 19 s (120 k-points) and 25 s (192 k-points) on 16 vCPUs (AMD EPYC).", "PBEsol relaxation (22 atoms, 60 k-points, spin-polarised, 7 steps): 22 s on 16 vCPUs (AMD EPYC).", "PBEsol single point with band energies, 2 runs (22 atoms, 120 k-points, spin-polarised): 22 s (bands at 17 k-points) and 41 s (bands at 142 k-points) on 16 vCPUs (AMD EPYC).", "PBEsol DFPT Γ-point phonons, permittivity and Born charges with their ground state (22 atoms, 120 k-points, further k-points of its own for the field's response, spin-polarised): 4.2 min on 16 vCPUs (AMD EPYC).", "Together these used 13 vCPU-hours."]}}